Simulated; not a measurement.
{"formula": "Sr2CoCmO6", "space_group": "P-1", "property": "refractive index and optical absorption", "method": {"name": "r²SCAN+U by independent particles, moved to HSE06's gap, without excitons, local fields, phonons or spin–orbit coupling", "program": "dft", "known_error": "We have no test on magnets, and in our tests on 54 other crystals with direct gaps over 1.2 eV, it missed the refractive index measured below the gap by 3% on average."}, "notes": ["In a magnet one shift for all transitions is crude, and those within an ion's own shell, which colour many such crystals, are missing. With Cm, spin–orbit coupling could lower the edge by anything from almost nothing to about 1.2 eV, and no value from this spectrum is corrected for that. If p, d or f levels of Cm form a band edge, spin–orbit coupling mixes them, which can brighten a weak or forbidden transition, though not one that parity forbids, and can shrink the spread between polarisations. r²SCAN+U misplaces the f levels of Cm, so the transitions from or to them are unreliable.", "HSE06 can hold up moments and open a false gap in a compound that is really a metal, as many with one d electron or a mixed valence are.", "The onsets share the error of HSE06's gap. We have no test on such magnets, and in our tests on four magnetic dioxides of actinides HSE06 missed the measured gap by 0.3 eV on average.", "The remaining notes are on the crystal's structure and ground state.", "Nearly all the compounds of Cm from which the hull is built are copies of like elements' compounds, so a missing competing phase is likelier than usual.", "In our tests on oxides, the gap in r²SCAN with a U missed measured ones by 0.5 eV on average, and was about as often too wide as too narrow.", "r²SCAN+U can choose the wrong magnetic order, or give one to a crystal that really has none.", "With a U, an order of the d orbitals can distort a crystal far more than it really does."], "caution": "The crystal's structure or ground state is in some doubt; see the notes after the results.", "structure": {"cell": {"a": 5.612, "b": 5.721, "c": 5.791, "alpha": 91.28, "beta": 118.84, "gamma": 118.61}, "sites": [["Sr", "2i", 0.4886, 0.7479, 0.2345], ["Co", "1a", 0, 0, 0], ["Cm", "1g", 0, 0.5, 0.5], ["O", "2i", 0.0574, 0.2915, 0.7949], ["O", "2i", 0.0928, 0.831, 0.8126], ["O", "2i", 0.4973, 0.2655, 0.3181]], "relaxed_in": "r²SCAN+U (U = 2.3 eV on Co)", "starting_structure": "a guess, made by putting other elements into another crystal's structure, with its cell estimated from like compounds, by learned potentials and a fit to DFT's volumes"}, "values": {"refractive_index_at_long_wavelengths": 2.89, "electronic_permittivity": 8.33, "refractive_index_at_589_nm": 3.34, "refractive_index_at_589_nm_by_polarisation": {"at 45° from b": 2.35, "nearly perpendicular to the bc plane": 3.16, "at 45° from c": 4.42}, "birefringence_at_long_wavelengths": 0.613, "birefringence_at_589_nm": 2.076, "abbe_number": null, "onset_of_direct_absorption_at_1_per_μm_eV": 1.36, "onset_above_band_gap_eV": 0.14, "onset_of_direct_absorption_at_10_per_μm_eV": 1.56, "direct_absorption_at_589_nm_per_μm": 33, "efficiency_of_an_ideal_solar_cell_0.5_μm_thick_by_direct_absorption_percent": 29.1}, "ground_state": {"method": "r²SCAN+U", "program": "dft", "energy_above_hull_meV_per_atom": 38, "magnetic_order": "antiferromagnetic", "kind_of_order_is_decided_in_this_method": false}, "notes_on_the_results": {"notes": ["Every transition is moved up by 0.66 eV, which makes the least direct gap 1.35 eV, as in HSE06. The band gap in HSE06 is 1.22 eV, and without phonons nothing is absorbed between the two.", "The transition across r²SCAN+U's least direct gap is weak: its Kane energy 2|p|²/m is 0.95 eV, as a mean over polarisations. The first transition at that point whose mean Kane energy is 1 eV or more lies 1.10 eV higher.", "Some polarisation reaches 1 per μm at 1.35 eV, and at 1.77 eV all of them do, a spread of 0.42 eV. The first polarisation lies at 42° from c and the last at 44° from b, 90° apart.", "Up to 8 eV, the mean ε₂, smoothed by 0.1 eV, has peaks of 9.8 at 2.1 eV and 7.7 at 3.0 eV.", "Light of 589 nm lies above the direct gap, so the index there is the real part of a complex one, which we haven't tested and which can change fast with the wavelength. The mean index doesn't rise from 656 nm to 486, where it is 3.50 and 2.43, so it has no Abbe number.", "Sunlight (AM1.5G) offers 38.8 mA/cm² above the band gap of 1.22 eV, of which a film 500 nm thick on a mirror, with no reflection at its front, absorbs 34.1 by direct transitions. With only the radiative loss of a perfect absorber with that gap, a film's efficiency would be 29.1%.", "The remaining notes are on the crystal's structure and ground state.", "The crystal's relaxation began in space group Fm-3m with 10 atoms in the primitive cell, and didn't keep that symmetry.", "One compound that might be among its lowest competing phases, Co₃Cm₄O₁₀ (structure by analogy, space group P2_1/c, with 68 atoms in its primitive cell), went uncalculated, so the energy above the hull may be too low.", "The magnetic order is undecided, since the states that were compared may fill their orbitals differently.", "Against the structure on which the magnetic orders were first compared, the lowest one's relaxation strains the crystal by up to 2.6% and shifts atoms by up to 0.42 Å."]}, "run_times": {"this_property": ["HSE06 single point with band energies (20 atoms, 24 k-points, bands at 6 k-points, spin-polarised): 8.9 min on 16 vCPUs (Intel Xeon).", "r²SCAN+U single point with independent-particle optics, 2 runs (20 atoms, 150 k-points, spin-polarised): 2.6 min (1 k-point for the optics, 80 empty bands) and 93 min (113 empty bands, k·p interpolation between the k-points) on 16 vCPUs (Intel Xeon).", "Together these used 28 vCPU-hours."]}}